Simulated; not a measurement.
{"formula": "In6WO12", "space_group": "R-3", "property": "point defect", "of": {"defect": "Eu on In's site"}, "method": {"name": "r²SCAN supercell at one k-point, searched from several starting structures in PBEsol, relaxed in VASP, given its energies by single points in our DFT code, corrected for its size, and set against HSE06's band edges, with VASP's changes of energy in a larger supercell of 152 atoms", "program": "VASP 6.6.1 for the supercells' structures, with our DFT code for their energies, our DFT code for the band edges and the permittivity, and pydefect 0.10.1 for the correction", "known_error": "Levels of a 4f shell weren't checked against measurement, but in r²SCAN Eu's lay 1.1 and 2.9 eV nearer the valence band, in two crystals, than an empirical model of spectra puts them; formation energies were 0.5 eV off for Schottky and Frenkel pairs, nearly all in halides, and a like calculation of neutral oxygen vacancies was 0.8 eV off; those tests had no larger supercell. All those tests but the oxygen vacancies' had VASP's energies for the supercells, and not our DFT code's. The cells weren't relaxed again in our DFT code, which would usually change the energies only slightly. A capture's relaxation and emission peak are more sensitive to that."}, "notes": ["Charges from +2 to −2 were calculated, in a supercell of 76 atoms whose images lie 9.5 Å apart. There, at one mean-value k-point, away from Γ, VASP relaxed 37 defect structures with PBEsol, and then, with r²SCAN, the best at each charge that the defect held. A relaxation stops, often at its first step in the second functional, once it is predicted to gain under 4 meV more in the first or 8 meV in the second, and that gain is counted. One that runs out of steps may have up to 50 meV left. The size correction (after Kumagai and Oba) uses a static permittivity of 18 to 45 by axis.", "Where Eu has a partly filled d or f shell, its levels are less sure, since r²SCAN misplaces such a shell. Spin–orbit coupling is left out, though it is strong in the f shell of Eu.", "The remaining notes are on the crystal's structure and ground state.", "The gap in r²SCAN is typically 20 to 30% too narrow, by our tests."], "values": {"host_band_gap_eV": 3.7, "stable_charges": [1, 0, -1], "transition_levels": [{"charges": "+1/0", "above_valence_band_eV": 1.12, "below_conduction_band_eV": 2.57}, {"charges": "0/-1", "above_valence_band_eV": 3.59, "below_conduction_band_eV": 0.11}], "formation_energy_with_fermi_level_at_valence_band_top_eV": {"+1": -0.32, "0": 0.8, "-1": 4.39}, "formation_energy_with_fermi_level_in_mid_gap_eV": 0.8, "growth_for_these_energies": {"favours_the_defect": "most", "chemical_potentials_from_elements_at_0_K_eV": {"Eu": -6.99, "In": -2.98}, "in_equilibrium_with": ["the phases into which the crystal would decompose, in its place", "solid In₂O₃ from the Materials Project", "solid In₂WO₆ (structure by analogy)", "solid Eu₂W₃O₁₂ from the Materials Project"]}, "unpaired_electrons": {"+1": 5, "0": 6, "-1": 7}, "capture_of_a_carrier": {"charge_before": 1, "captures": "electron", "zero_phonon_line_eV": 2.57, "relaxation_energy_eV": 0.56, "mean_phonon_energy_meV": 62, "huang_rhys_factor": null, "classical_barrier_to_nonradiative_capture_eV": null, "emission_peak_if_radiative_eV": 2.01, "emission_width_at_300_K_eV": 0.48}}, "structure": {"cell": {"a": 9.517, "c": 8.951}, "sites": [["In", "18f", 0.0331, 0.2492, 0.6442], ["W", "3a", 0, 0, 0], ["O", "18f", 0.0167, 0.1766, 0.8813], ["O", "18f", 0.0193, 0.2186, 0.3945]], "relaxed_in": "r²SCAN", "starting_structure": "a measured one from the Crystallography Open Database"}, "ground_state": {"method": "r²SCAN", "program": "our DFT code", "energy_above_hull_meV_per_atom": 7, "magnetic_order": "none"}, "notes_on_the_results": {"notes": ["Aligned by the mean electrostatic potential, HSE06's valence-band top lies 0.75 eV below r²SCAN's, and its conduction-band bottom 0.24 eV above r²SCAN's, whose gap is 2.71 eV with the supercell's settings. These values leave out spin–orbit coupling, which hardly changes the ground state's gap. Unless it is said below, a deep level stays put while those edges move, so its depth changes by that edge's shift.", "The formation energies and levels are from single points in our DFT code with r²SCAN, at the same k-point, on the structures that VASP relaxed: the perfect cell's and the defect's at charges of +1, 0 and −1. The elements' energies are our DFT code's too, as the chemical potentials are. The structures, the spins, the orbitals that decide which states count, the changes in the larger supercell and the relaxation that follows a capture are VASP's. So are r²SCAN's own gap and band edges above. Any other structure's energy is VASP's, plus the two codes' difference at the nearest of those charges.", "With r²SCAN, VASP also relaxed the states that are stable or nearly so in a larger supercell, of 152 atoms whose images lie 12.5 Å apart, and corrected them likewise. That changed their energies by −0.03 eV at +1, −0.02 eV at 0 and −0.06 eV at −1. The results include those changes, while the structures, the relaxation that follows a capture and any other state's energy are the first cell's. Counting from the valence-band top, the first cell alone gave (+1/0) at 1.12 eV; (0/−1) at 3.62 eV.", "At a charge of 0, with six unpaired electrons and 97% of the atoms' spin on one Eu, it has 7 O at 2.20 to 2.57 Å, where In had 6 O at 2.07 to 2.29 Å. At a charge of −1, with seven unpaired electrons and 91% of the atoms' spin on one Eu, it has 7 O at 2.26 to 2.61 Å, where In had 6 O at 2.07 to 2.29 Å. At a charge of +1, with five unpaired electrons and 86% of the atoms' spin on one Eu, it has 7 O at 2.14 to 2.58 Å, where In had 6 O at 2.07 to 2.29 Å.", "These energies put the crystal 7 meV per atom above its competing phases of other formulas, which is within the functional's error, so it is taken as level with them, which narrows the chemical potentials' range or fixes them.", "At a charge of +1 the defect can capture an electron from the conduction-band bottom, which frees 2.57 eV. The atoms then move, by 1.7 amu^½ Å in mass-weighted distance, and give 0.56 eV to phonons, so the emission peaks at 2.01 eV. Of that relaxation, 0.30 eV is the correction for the cell's size, mostly for the ions' polarisation beyond it. The motion and its forces are only those within the cell. By the forces that set off that motion, the phonons' mean energy is 62 meV. That makes the band 0.44 eV wide at half its height in the cold, and 0.48 eV at 300 K. The classical barrier to capture and the Huang–Rhys factor are too sensitive to the small forces that were left on the initial structure to be given. Any error in HSE06's gap passes into these energies. Stiff modes rule the phonons' mean energy, so a Huang–Rhys factor made from it would be a lower bound. This isn't the light of a transition within Eu's own d or f shells, which wasn't calculated. In our tests in GaN, this method's emission peaks were 0.15 to 0.9 eV too low.", "These further numbers aren't settled. A state at a charge of +2 isn't counted, since some of the charge is in a band. If it is counted, then by r²SCAN's own states, at +2, +1, 0 and −1, (+2/+1) lies 0.02 eV above the valence-band top. A carrier in a wide orbital is counted from its band edge there, and moves with it from r²SCAN to HSE06. The energy of so spread a hole depends on the cell. At its one k-point, the perfect crystal's highest filled level lies 0.01 eV below the valence-band top.", "O₂ is taken as no richer than at 1000 K and 1 bar, and all else is at 0 K. With the Fermi level less than 0.32 eV above the valence-band top its energy is below zero, so it would form until it had pushed the Fermi level back.", "The level (0/−1) lies inside r²SCAN's own conduction band, and would leave the gap if it moved with that edge to HSE06's. The level (0/−1) lies so near the conduction-band bottom that the charge −1 may not be stable. Each charge's spin was set by Hund's rule. An electron that might trap itself beside it wasn't sought. Only the nearest neighbours are listed, so longer bonds may be left out. In such a compound of W, HSE06's gap may be too wide as well as too narrow, and the levels' depths err with it. The edges' error also passes into the formation energies of charged states, and of those with a shallow or localised carrier."]}, "run_times": {"this_property": ["Our DFT code, r²SCAN single point, 5 runs: from 5 s (19 atoms, 54 k-points) to 2.4 min (76 atoms, 1 k-point, spin-polarised) on 4 vCPUs (Intel Xeon), summing to 7.0 min.", "Our DFT code, HSE06 single point with band energies (19 atoms, 54 k-points, bands at 2 k-points): 58 s on 16 vCPUs (AMD EPYC).", "Our DFT code, r²SCAN single point with band energies (19 atoms, 100 k-points, bands at 4 k-points): 14 s on 4 vCPUs (Intel Xeon Platinum 8488C).", "Our DFT code, r²SCAN DFPT Γ-point phonons, permittivity and Born charges with their ground state (19 atoms, 81 k-points, further k-points of its own for the field's response): 52 s on 16 vCPUs (AMD EPYC).", "pydefect, finite-size charge corrections, 40 runs: 2 to 4 s each on 4 vCPUs, summing to 1.8 min.", "Its runs, timed or not, include those on the perfect crystal, and any on an element, but not those behind its hull of competing phases."]}}